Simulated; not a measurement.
{"film": "organosilicate glass (SiCOH) with two methyl groups to three Si", "gas": "HCl", "bond": "Si–O", "reaction": "Si–O + HCl → Si–Cl + H–O", "method": "Plane-wave PAW DFT in VASP 6.6.1, at Γ, in fixed periodic cells with one molecule and no spin. The learned potential PET-MAD, with D3(BJ), proposed paths from each bond's roomiest sides, chose the bonds that DFT repeats, and chose the optimiser's steps. r²SCAN+rVV10 converged every minimum and saddle on its own forces at 400 eV, and relaxed down both sides of each saddle. Vibrations, and the energies that an outcome or a doubt quotes, are also at those settings. The other energies are single points at those structures, at 600 eV and with harder PAW datasets for most non-metals, in r²SCAN+rVV10, r²SCAN, rev-vdW-DF2 and PBE0-D3(BJ), of which the last three may prefer other structures. The top and the products were also tried as a triplet and with opposed spins, in r²SCAN+rVV10.", "cells": "The film is modelled by 5 periodic cells, with no surface, which were chosen from 12 for a low energy and a wide gap. Each was built from chosen groups, with no dangling bond, by Wooten, Winer and Weaire's bond switching on our own rough springs, at a chosen 1.45 g/cm³, so its chemistry is assumed, and a deposited film has more defects. The learned potential PET-MAD-S 1.6 then relaxed each, with or without a brief anneal, and kept whichever of 50 or more local disturbances lowered it, and r²SCAN+rVV10 relaxed it to zero stress. This record uses 3 of them, with their atoms relaxed again in VASP.", "atoms_in_a_cell": {"Si": 27, "C": 18, "O": 45, "H": 54}, "check_against_measurements": "These reactions missed our check against the literature, which is thin, and covers only H₂O and H₂ at Si–O, Ge–O, Si–Si and Si–N. With zero-point energies, r²SCAN+rVV10's lowest energies of reaction were 0.5 to 1.6 eV under four measured enthalpies, in silica, a sodium silicate and amorphous silicon, with one sign right. That mean error of 1.1 eV, or 530% of their size, misses both our first mark of 35% and the looser 0.3 eV that replaced it. Looking afterwards, we found each measured value between our lowest and typical ones, so these quickly made cells' most strained bonds are probably weaker than those that such measurements see. Only two of three measured orders were right, as H₂ came out harder to free from silicon than from its nitride. Two barriers met their mark of 25% on average, which says little: H₂'s release from silicon was 36% too high, and SiO₂'s typical barrier for H₂O matched a value that a model only extrapolates from the growth of cracks.", "known_errors": "In 14 such reactions of small molecules, all four functionals put the top too low against CCSD(T), by 0.16 to 0.23 eV on average (12 to 18%). So their agreement doesn't bound the error, and a rate may be 10³ to 10⁴ times too high at 25 °C, though tunnelling would raise the true one. Their energies of reaction were 0.03 to 0.05 eV off (4 to 8%). At 26 bonds in films, none of them a sulphide or selenide, our second DFT code agreed in r²SCAN+rVV10 to about 0.01 eV (1 to 2%). So did a 2×2×2 mesh, but for In₂O₃ and silicon's Si–Si, where it was 0.05 to 0.08 eV higher (3 to 13%). The search can miss the molecule's lowest pose near a bond, which leaves a barrier too low. The rest is by the learned potential. In a cell twice as wide, tops moved by 0.05 eV on average (3%) and products by 0.08 eV (13%), mostly down. The choice of random bonds leaves a typical value unsure by about 0.2 eV (11% of a top, and 27% of an energy of reaction), and a lowest value depends on these cells' few most strained bonds. In eight cases of silicon's compounds with no metal, a search with twice the effort moved no lowest or median top or energy of reaction by over 0.07 eV (7% of their mean size).", "definitions": "The molecule H–Y splits across one of the film's bonds M–X, to give M–Y and X–H. Here M is Si, X is O, and Y is the molecule's Cl. Energies over the free gas include the strain of making room in a cell of fixed volume, which a surface would spare, and which can outweigh the bonds' own energies in a dense film or for a large molecule. The molecule reacts alone, inside the film. A second molecule, a surface, a charge or a radical can lower the barrier greatly. Other reactions, as where H goes to an atom that isn't bonded to M, weren't searched, and may be easier or end lower. These products too may lie lower once they have moved further apart. The top is the path's highest saddle, and the barrier counts from the lowest minimum found before it, which is usually the intact molecule near the bond or bound to M. Its way through the film to that minimum isn't included, and may be the slower step. The potential also proposed other forms of the molecule and of the products near the path's two ends, and the ways between those and the path weren't followed. The energy of reaction is that of the products' lowest form found. Where the film relaxed lower once the gas was taken away, energies count from that. Rates are for one bond, by harmonic transition-state theory, with no tunnelling or back reaction. Only the molecule, M, X and X's own H vibrate, none more softly than 60 cm⁻¹. A prefactor goes with the barrier as given, and so holds the zero-point term. The rate at 1 bar is the rate once there times the chance that a molecule is there, in equilibrium with an ideal gas, and free energies have each gas at 1 bar. The film needn't last at these temperatures.", "search": "The cells have 270 such bonds. The potential searched 24 at random, and 24 more whose tops or products were their cell's lowest in a quicker look at the rest. At the random ones it found a saddle at 20 and products that didn't last at 4. Those counts aren't DFT's.", "summary_eV": {"the lowest top over the free gas": {"r²SCAN+rVV10": 0.74, "r²SCAN": 0.98, "rev-vdW-DF2": 0.74, "PBE0-D3(BJ)": 0.76}, "the barrier at the bond with the lowest top": {"r²SCAN+rVV10": 0.98, "r²SCAN": 0.97, "rev-vdW-DF2": 0.89, "PBE0-D3(BJ)": 0.97}, "the lowest energy of reaction": {"r²SCAN+rVV10": -0.25, "r²SCAN": -0.01, "rev-vdW-DF2": -0.23, "PBE0-D3(BJ)": -0.23}, "a typical top over the free gas": {"r²SCAN+rVV10": 1.26, "r²SCAN": 1.52, "rev-vdW-DF2": 1.23, "PBE0-D3(BJ)": 1.31, "note": "It's over 3 bonds."}, "a typical barrier": {"r²SCAN+rVV10": 1.66, "r²SCAN": 1.7, "rev-vdW-DF2": 1.59, "PBE0-D3(BJ)": 1.69, "note": "It's over 3 bonds."}, "a typical energy of reaction": {"r²SCAN+rVV10": 0.43, "r²SCAN": 0.7, "rev-vdW-DF2": 0.49, "PBE0-D3(BJ)": 0.44, "note": "It's over 3 bonds."}}, "methods_agree_on": {"the sign of the lowest energy of reaction": true, "the sign of a typical energy of reaction": true, "the order of the bonds' tops": true, "the order of their energies of reaction": true}, "bonds": [{"cell": 1, "atoms_M_and_X": [2, 87], "chosen_for": "being typical", "outcome": "The path has one saddle. The barrier counts from another minimum of the molecule's, which lies 0.13 eV under the path's start. With the rest of the film held, the reacting atoms have no unstable vibration at the top, so their softest stands in for it, and any rate is rougher.", "over_the_free_gas_and_the_bare_film_eV": {"before the top": {"r²SCAN+rVV10": -0.4, "r²SCAN": -0.17, "rev-vdW-DF2": -0.36, "PBE0-D3(BJ)": -0.38}, "top": {"r²SCAN+rVV10": 1.28, "r²SCAN": 1.54, "rev-vdW-DF2": 1.25, "PBE0-D3(BJ)": 1.33}, "products": {"r²SCAN+rVV10": 0.49, "r²SCAN": 0.74, "rev-vdW-DF2": 0.54, "PBE0-D3(BJ)": 0.48}}, "barrier_eV": {"r²SCAN+rVV10": 1.69, "r²SCAN": 1.72, "rev-vdW-DF2": 1.61, "PBE0-D3(BJ)": 1.71}, "r²SCAN+rVV10": {"zero-point_energies_to_add_eV": {"before the top": 0.06, "top": 0.13, "products": 0.14}, "bare_film": {"M's_neighbours_Å": "O 1.62, O 1.63, O 1.63, C 1.83", "X's_neighbours_Å": "Si 1.62, Si 1.62", "angles_at_X_from_M_degrees": [150], "distances_Å": {"M–X": 1.62}, "Bader_charges": {"M": 3.16, "X": -1.64}, "gap_at_Γ_eV": {"r²SCAN+rVV10": 6.13, "PBE0-D3(BJ)": 7.91}}, "before the top": {"distances_Å": {"M–X": 1.62, "M–Y": 5.62, "Y–H": 1.31, "X–H": 6.14}, "Bader_charges": {"M": 3.15, "X": -1.64, "Y": -0.41, "H": 0.38}, "Y's_neighbours_Å": "H 1.31", "gap_at_Γ_eV": {"r²SCAN+rVV10": 6.12, "PBE0-D3(BJ)": 7.94}}, "top": {"distances_Å": {"M–X": 2.01, "M–Y": 2.25, "Y–H": 2.31, "X–H": 0.98}, "Bader_charges": {"M": 3.06, "X": -1.48, "Y": -0.75, "H": 0.66}, "gap_at_Γ_eV": {"r²SCAN+rVV10": 5.68, "PBE0-D3(BJ)": 7.46}}, "products": {"distances_Å": {"M–X": 3.67, "M–Y": 2.04, "Y–H": 2.8, "X–H": 0.97}, "Bader_charges": {"M": 3.07, "X": -1.48, "Y": -0.76, "H": 0.66}, "Y's_neighbours_Å": "Si 2.04", "gap_at_Γ_eV": {"r²SCAN+rVV10": 6.09, "PBE0-D3(BJ)": 7.86}}, "atoms_about_M_at_the_top_Å": "Si(M) 0.00 0.00 0.00; O 0.61 0.28 1.50; O -0.04 -1.67 0.12; C -1.75 0.58 -0.11; O(X) 0.44 -0.46 -1.91; Cl(Y) 1.05 1.87 -0.69; H -2.30 0.12 0.71; H(H) 0.39 0.41 -2.35; H -1.81 1.67 0.01; H -2.25 0.30 -1.04; Si 1.89 -1.19 -2.42; H -1.01 2.22 -2.24; O 3.01 -0.81 -1.34; O 1.65 -2.75 -2.61; O 2.15 -0.44 -3.83; H 3.87 2.25 -1.27", "rates": {"25 °C": {"log10_prefactor_per_s": 10.6, "log10_rate_once_there_per_s": -17.9, "log10_rate_at_1_bar_per_s": -18.9, "its_range_over_the_methods": [-23.3, -18.3], "free_energy_of_reaction_eV": 1.05}, "400 °C": {"log10_prefactor_per_s": 11.2, "log10_rate_once_there_per_s": -1.4, "log10_rate_at_1_bar_per_s": -5.6, "its_range_over_the_methods": [-7.6, -5.4], "free_energy_of_reaction_eV": 1.61}, "900 °C": {"log10_prefactor_per_s": 11.5, "log10_rate_once_there_per_s": 4.2, "log10_rate_at_1_bar_per_s": -1.0, "its_range_over_the_methods": [-2.1, -0.9], "free_energy_of_reaction_eV": 2.32}}}}, {"cell": 2, "atoms_M_and_X": [21, 71], "chosen_for": "being typical", "outcome": "The path has one saddle. The barrier counts from another minimum of the molecule's, which lies 0.09 eV under the path's start. With the rest of the film held, the reacting atoms have no unstable vibration at the top, so their softest stands in for it, and any rate is rougher.", "over_the_free_gas_and_the_bare_film_eV": {"before the top": {"r²SCAN+rVV10": -0.4, "r²SCAN": -0.19, "rev-vdW-DF2": -0.37, "PBE0-D3(BJ)": -0.4}, "top": {"r²SCAN+rVV10": 1.24, "r²SCAN": 1.52, "rev-vdW-DF2": 1.24, "PBE0-D3(BJ)": 1.29}, "products": {"r²SCAN+rVV10": 0.29, "r²SCAN": 0.58, "rev-vdW-DF2": 0.39, "PBE0-D3(BJ)": 0.32}}, "barrier_eV": {"r²SCAN+rVV10": 1.64, "r²SCAN": 1.71, "rev-vdW-DF2": 1.61, "PBE0-D3(BJ)": 1.69}, "r²SCAN+rVV10": {"zero-point_energies_to_add_eV": {"before the top": 0.05, "top": 0.1, "products": 0.13}, "bare_film": {"M's_neighbours_Å": "O 1.61, O 1.62, O 1.62, O 1.63", "X's_neighbours_Å": "Si 1.62, Si 1.64", "angles_at_X_from_M_degrees": [139], "distances_Å": {"M–X": 1.62}, "Bader_charges": {"M": 3.26, "X": -1.65}, "gap_at_Γ_eV": {"r²SCAN+rVV10": 6.23, "PBE0-D3(BJ)": 7.97}}, "before the top": {"distances_Å": {"M–X": 1.62, "M–Y": 5.97, "Y–H": 1.3, "X–H": 5.59}, "Bader_charges": {"M": 3.26, "X": -1.65, "Y": -0.39, "H": 0.37}, "Y's_neighbours_Å": "H 1.30", "gap_at_Γ_eV": {"r²SCAN+rVV10": 6.24, "PBE0-D3(BJ)": 8.0}}, "top": {"distances_Å": {"M–X": 1.82, "M–Y": 2.52, "Y–H": 1.85, "X–H": 1.02}, "Bader_charges": {"M": 3.22, "X": -1.55, "Y": -0.72, "H": 0.65}, "gap_at_Γ_eV": {"r²SCAN+rVV10": 5.59, "PBE0-D3(BJ)": 7.23}}, "products": {"distances_Å": {"M–X": 3.25, "M–Y": 2.03, "Y–H": 3.3, "X–H": 0.96}, "Bader_charges": {"M": 3.2, "X": -1.46, "Y": -0.76, "H": 0.64}, "Y's_neighbours_Å": "Si 2.03", "gap_at_Γ_eV": {"r²SCAN+rVV10": 6.16, "PBE0-D3(BJ)": 7.94}}, "atoms_about_M_at_the_top_Å": "Si(M) 0.00 0.00 0.00; O -1.16 0.74 0.80; O 0.60 0.94 -1.17; O -0.73 -1.15 -0.90; O(X) 0.54 -1.33 1.12; H(H) 1.22 -0.83 1.68; Cl(Y) 1.87 0.88 1.43; Si 0.58 -3.04 1.03; O -0.86 -3.58 0.61; O 1.72 -3.38 -0.07; H 1.81 3.58 1.29; C 1.03 -3.63 2.71; H 4.59 0.38 1.15; H 2.04 -3.34 3.00; H 3.78 -1.44 2.92", "rates": {"25 °C": {"log10_prefactor_per_s": 11.2, "log10_rate_once_there_per_s": -16.5, "log10_rate_at_1_bar_per_s": -17.4, "its_range_over_the_methods": [-22.1, -17.4], "free_energy_of_reaction_eV": 0.85}, "400 °C": {"log10_prefactor_per_s": 11.5, "log10_rate_once_there_per_s": -0.8, "log10_rate_at_1_bar_per_s": -4.9, "its_range_over_the_methods": [-7.0, -4.9], "free_energy_of_reaction_eV": 1.39}, "900 °C": {"log10_prefactor_per_s": 11.6, "log10_rate_once_there_per_s": 4.5, "log10_rate_at_1_bar_per_s": -0.5, "its_range_over_the_methods": [-1.7, -0.5], "free_energy_of_reaction_eV": 2.08}}}}, {"cell": 3, "atoms_M_and_X": [2, 75], "chosen_for": "being typical", "outcome": "The path has one saddle. With the rest of the film held, the reacting atoms have no unstable vibration at the top, so their softest stands in for it, and any rate is rougher.", "over_the_free_gas_and_the_bare_film_eV": {"before the top": {"r²SCAN+rVV10": -0.4, "r²SCAN": -0.15, "rev-vdW-DF2": -0.35, "PBE0-D3(BJ)": -0.37}, "top": {"r²SCAN+rVV10": 1.25, "r²SCAN": 1.51, "rev-vdW-DF2": 1.21, "PBE0-D3(BJ)": 1.31}, "products": {"r²SCAN+rVV10": 0.52, "r²SCAN": 0.77, "rev-vdW-DF2": 0.54, "PBE0-D3(BJ)": 0.52}}, "barrier_eV": {"r²SCAN+rVV10": 1.65, "r²SCAN": 1.66, "rev-vdW-DF2": 1.56, "PBE0-D3(BJ)": 1.67}, "r²SCAN+rVV10": {"zero-point_energies_to_add_eV": {"before the top": 0.05, "top": 0.12, "products": 0.13}, "bare_film": {"M's_neighbours_Å": "O 1.61, O 1.61, O 1.62, O 1.62", "X's_neighbours_Å": "Si 1.61, Si 1.62", "angles_at_X_from_M_degrees": [145], "distances_Å": {"M–X": 1.62}, "Bader_charges": {"M": 3.27, "X": -1.64}, "gap_at_Γ_eV": {"r²SCAN+rVV10": 6.12, "PBE0-D3(BJ)": 7.88}}, "before the top": {"distances_Å": {"M–X": 1.61, "M–Y": 4.02, "Y–H": 1.3, "X–H": 3.6}, "Bader_charges": {"M": 3.27, "X": -1.64, "Y": -0.37, "H": 0.36}, "Y's_neighbours_Å": "H 1.30", "gap_at_Γ_eV": {"r²SCAN+rVV10": 6.03, "PBE0-D3(BJ)": 7.77}}, "top": {"distances_Å": {"M–X": 1.96, "M–Y": 2.3, "Y–H": 2.05, "X–H": 0.99}, "Bader_charges": {"M": 3.2, "X": -1.52, "Y": -0.75, "H": 0.67}, "gap_at_Γ_eV": {"r²SCAN+rVV10": 5.76, "PBE0-D3(BJ)": 7.5}}, "products": {"distances_Å": {"M–X": 3.45, "M–Y": 2.07, "Y–H": 2.21, "X–H": 0.97}, "Bader_charges": {"M": 3.2, "X": -1.46, "Y": -0.76, "H": 0.64}, "Y's_neighbours_Å": "Si 2.07", "gap_at_Γ_eV": {"r²SCAN+rVV10": 6.14, "PBE0-D3(BJ)": 7.91}}, "atoms_about_M_at_the_top_Å": "Si(M) 0.00 0.00 0.00; O -0.37 -0.02 1.57; O -1.31 0.12 -0.96; O 0.57 1.52 -0.28; O(X) 1.88 -0.53 0.13; H(H) 1.72 -1.48 0.35; Cl(Y) -0.03 -2.28 -0.33; Si -1.60 -0.63 2.46; Si 3.24 -0.47 -0.88; O 2.77 -0.46 -2.40; H -1.99 -2.80 -2.28; O 4.08 0.84 -0.52; H 1.95 -1.93 3.18; O 4.02 -1.81 -0.47; H -1.13 -4.86 0.37", "rates": {"25 °C": {"log10_prefactor_per_s": 10.5, "log10_rate_once_there_per_s": -17.4, "log10_rate_at_1_bar_per_s": -18.1, "its_range_over_the_methods": [-22.5, -17.4], "free_energy_of_reaction_eV": 1.08}, "400 °C": {"log10_prefactor_per_s": 11.0, "log10_rate_once_there_per_s": -1.3, "log10_rate_at_1_bar_per_s": -5.3, "its_range_over_the_methods": [-7.2, -5.0], "free_energy_of_reaction_eV": 1.64}, "900 °C": {"log10_prefactor_per_s": 11.2, "log10_rate_once_there_per_s": 4.1, "log10_rate_at_1_bar_per_s": -0.8, "its_range_over_the_methods": [-1.9, -0.6], "free_energy_of_reaction_eV": 2.35}}}}, {"cell": 3, "atoms_M_and_X": [5, 79], "chosen_for": "a low top", "outcome": "The path has one saddle. With the rest of the film held, the reacting atoms have no unstable vibration at the top, so their softest stands in for it, and any rate is rougher.", "over_the_free_gas_and_the_bare_film_eV": {"before the top": {"r²SCAN+rVV10": -0.39, "r²SCAN": -0.16, "rev-vdW-DF2": -0.33, "PBE0-D3(BJ)": -0.36}, "top": {"r²SCAN+rVV10": 0.8, "r²SCAN": 1.04, "rev-vdW-DF2": 0.78, "PBE0-D3(BJ)": 0.84}, "products": {"r²SCAN+rVV10": -0.24, "r²SCAN": -0.02, "rev-vdW-DF2": -0.21, "PBE0-D3(BJ)": -0.23}}, "barrier_eV": {"r²SCAN+rVV10": 1.19, "r²SCAN": 1.21, "rev-vdW-DF2": 1.11, "PBE0-D3(BJ)": 1.2}, "r²SCAN+rVV10": {"zero-point_energies_to_add_eV": {"before the top": 0.05, "top": 0.13, "products": 0.13}, "bare_film": {"M's_neighbours_Å": "O 1.62, O 1.63, O 1.64, C 1.83", "X's_neighbours_Å": "Si 1.63, Si 1.64", "angles_at_X_from_M_degrees": [140], "distances_Å": {"M–X": 1.63}, "Bader_charges": {"M": 3.15, "X": -1.65}, "gap_at_Γ_eV": {"r²SCAN+rVV10": 6.12, "PBE0-D3(BJ)": 7.88}}, "before the top": {"distances_Å": {"M–X": 1.65, "M–Y": 3.9, "Y–H": 1.3, "X–H": 1.93}, "Bader_charges": {"M": 3.15, "X": -1.64, "Y": -0.37, "H": 0.35}, "Y's_neighbours_Å": "H 1.30", "gap_at_Γ_eV": {"r²SCAN+rVV10": 6.19, "PBE0-D3(BJ)": 7.98}}, "top": {"distances_Å": {"M–X": 1.97, "M–Y": 2.26, "Y–H": 2.16, "X–H": 0.98}, "Bader_charges": {"M": 3.06, "X": -1.52, "Y": -0.76, "H": 0.67}, "gap_at_Γ_eV": {"r²SCAN+rVV10": 5.73, "PBE0-D3(BJ)": 7.41}}, "products": {"distances_Å": {"M–X": 4.06, "M–Y": 2.05, "Y–H": 2.88, "X–H": 0.97}, "Bader_charges": {"M": 3.07, "X": -1.46, "Y": -0.77, "H": 0.64}, "Y's_neighbours_Å": "Si 2.05", "gap_at_Γ_eV": {"r²SCAN+rVV10": 6.12, "PBE0-D3(BJ)": 7.9}}, "atoms_about_M_at_the_top_Å": "Si(M) 0.00 0.00 0.00; O -0.43 -0.73 -1.41; O 0.80 1.41 -0.40; C 1.43 -0.93 0.76; O(X) -1.50 1.26 0.13; Cl(Y) -1.42 -1.05 1.41; H(H) -2.23 0.77 0.57; H 1.19 -1.99 0.78; H 1.59 -0.60 1.79; H 2.36 -0.76 0.21; Si -1.91 2.78 -0.56; O -2.88 -0.09 -2.15; O -1.30 2.85 -2.05; H -4.10 -0.11 0.92; H -0.58 -2.22 3.69; C -1.33 4.12 0.53; O -3.51 2.73 -0.63; H -4.23 1.31 1.99; C -4.68 0.79 1.13", "rates": {"25 °C": {"log10_prefactor_per_s": 10.4, "log10_rate_once_there_per_s": -9.8, "log10_rate_at_1_bar_per_s": -10.6, "its_range_over_the_methods": [-14.7, -10.2], "free_energy_of_reaction_eV": 0.31}, "400 °C": {"log10_prefactor_per_s": 11.0, "log10_rate_once_there_per_s": 2.0, "log10_rate_at_1_bar_per_s": -2.0, "its_range_over_the_methods": [-3.8, -1.8], "free_energy_of_reaction_eV": 0.85}, "900 °C": {"log10_prefactor_per_s": 11.1, "log10_rate_once_there_per_s": 6.0, "log10_rate_at_1_bar_per_s": 1.1, "its_range_over_the_methods": [0.1, 1.2], "free_energy_of_reaction_eV": 1.54}}}}, {"cell": 3, "atoms_M_and_X": [9, 75], "chosen_for": "being typical", "no_result": "r²SCAN+rVV10 gave no result here. The path has a hump, at which no saddle was found."}, {"cell": 3, "atoms_M_and_X": [11, 79], "chosen_for": "low products", "outcome": "The path has one saddle. The barrier counts from another minimum of the molecule's, which lies 0.06 eV under the path's start. With the rest of the film held, the reacting atoms have no unstable vibration at the top, so their softest stands in for it, and any rate is rougher.", "over_the_free_gas_and_the_bare_film_eV": {"before the top": {"r²SCAN+rVV10": -0.23, "r²SCAN": 0.02, "rev-vdW-DF2": -0.15, "PBE0-D3(BJ)": -0.19}, "top": {"r²SCAN+rVV10": 0.98, "r²SCAN": 1.23, "rev-vdW-DF2": 0.94, "PBE0-D3(BJ)": 1.0}, "products": {"r²SCAN+rVV10": -0.25, "r²SCAN": -0.01, "rev-vdW-DF2": -0.23, "PBE0-D3(BJ)": -0.23}}, "barrier_eV": {"r²SCAN+rVV10": 1.22, "r²SCAN": 1.2, "rev-vdW-DF2": 1.1, "PBE0-D3(BJ)": 1.2}, "r²SCAN+rVV10": {"zero-point_energies_to_add_eV": {"before the top": 0.05, "top": 0.11, "products": 0.13}, "bare_film": {"M's_neighbours_Å": "O 1.61, O 1.64, O 1.64, C 1.84", "X's_neighbours_Å": "Si 1.63, Si 1.64", "angles_at_X_from_M_degrees": [140], "distances_Å": {"M–X": 1.64}, "Bader_charges": {"M": 3.16, "X": -1.65}, "gap_at_Γ_eV": {"r²SCAN+rVV10": 6.12, "PBE0-D3(BJ)": 7.88}}, "before the top": {"distances_Å": {"M–X": 1.63, "M–Y": 3.91, "Y–H": 1.3, "X–H": 4.41}, "Bader_charges": {"M": 3.16, "X": -1.65, "Y": -0.35, "H": 0.34}, "Y's_neighbours_Å": "H 1.30", "gap_at_Γ_eV": {"r²SCAN+rVV10": 6.16, "PBE0-D3(BJ)": 7.92}}, "top": {"distances_Å": {"M–X": 2.02, "M–Y": 2.33, "Y–H": 2.03, "X–H": 0.99}, "Bader_charges": {"M": 3.05, "X": -1.52, "Y": -0.75, "H": 0.66}, "gap_at_Γ_eV": {"r²SCAN+rVV10": 5.64, "PBE0-D3(BJ)": 7.29}}, "products": {"distances_Å": {"M–X": 3.82, "M–Y": 2.05, "Y–H": 3.21, "X–H": 0.97}, "Bader_charges": {"M": 3.07, "X": -1.47, "Y": -0.77, "H": 0.65}, "Y's_neighbours_Å": "Si 2.05", "gap_at_Γ_eV": {"r²SCAN+rVV10": 6.21, "PBE0-D3(BJ)": 8.0}}, "atoms_about_M_at_the_top_Å": "Si(M) 0.00 0.00 0.00; O -1.40 -0.79 -0.15; O 0.87 -0.31 -1.39; C -0.27 1.83 -0.21; O(X) 1.06 -1.54 0.76; Cl(Y) 0.02 0.36 2.30; H(H) 0.97 -1.33 1.72; H -1.12 2.11 0.42; H -0.49 2.06 -1.25; H 0.59 2.42 0.12; Si 2.12 -2.81 0.36; O 1.36 -3.78 -0.70; O 3.42 -2.19 -0.34; H 1.81 -1.57 4.02; C 2.50 -3.75 1.88; H 1.59 -3.93 2.46; H 1.82 0.11 4.59", "rates": {"25 °C": {"log10_prefactor_per_s": 10.9, "log10_rate_once_there_per_s": -9.6, "log10_rate_at_1_bar_per_s": -13.4, "its_range_over_the_methods": [-17.4, -12.6], "free_energy_of_reaction_eV": 0.31}, "400 °C": {"log10_prefactor_per_s": 11.4, "log10_rate_once_there_per_s": 2.3, "log10_rate_at_1_bar_per_s": -3.1, "its_range_over_the_methods": [-4.9, -2.8], "free_energy_of_reaction_eV": 0.85}, "900 °C": {"log10_prefactor_per_s": 11.5, "log10_rate_once_there_per_s": 6.3, "log10_rate_at_1_bar_per_s": 0.5, "its_range_over_the_methods": [-0.5, 0.7], "free_energy_of_reaction_eV": 1.55}}}}, {"cell": 3, "atoms_M_and_X": [27, 90], "chosen_for": "a low top", "outcome": "The path has one saddle. With the rest of the film held, the reacting atoms have no unstable vibration at the top, so their softest stands in for it, and any rate is rougher.", "over_the_free_gas_and_the_bare_film_eV": {"before the top": {"r²SCAN+rVV10": -0.24, "r²SCAN": 0.01, "rev-vdW-DF2": -0.15, "PBE0-D3(BJ)": -0.21}, "top": {"r²SCAN+rVV10": 0.74, "r²SCAN": 0.98, "rev-vdW-DF2": 0.74, "PBE0-D3(BJ)": 0.76}, "products": {"r²SCAN+rVV10": -0.01, "r²SCAN": 0.22, "rev-vdW-DF2": 0.08, "PBE0-D3(BJ)": 0.02}}, "barrier_eV": {"r²SCAN+rVV10": 0.98, "r²SCAN": 0.97, "rev-vdW-DF2": 0.89, "PBE0-D3(BJ)": 0.97}, "r²SCAN+rVV10": {"zero-point_energies_to_add_eV": {"before the top": 0.06, "top": 0.11, "products": 0.12}, "bare_film": {"M's_neighbours_Å": "O 1.63, O 1.64, O 1.65, C 1.84", "X's_neighbours_Å": "Si 1.65, Si 1.65", "angles_at_X_from_M_degrees": [127], "distances_Å": {"M–X": 1.65}, "Bader_charges": {"M": 3.14, "X": -1.65}, "gap_at_Γ_eV": {"r²SCAN+rVV10": 6.12, "PBE0-D3(BJ)": 7.88}}, "before the top": {"distances_Å": {"M–X": 1.67, "M–Y": 3.58, "Y–H": 1.31, "X–H": 1.75}, "Bader_charges": {"M": 3.14, "X": -1.63, "Y": -0.42, "H": 0.39}, "Y's_neighbours_Å": "H 1.31", "gap_at_Γ_eV": {"r²SCAN+rVV10": 6.16, "PBE0-D3(BJ)": 7.93}}, "top": {"distances_Å": {"M–X": 1.97, "M–Y": 2.35, "Y–H": 2.04, "X–H": 0.99}, "Bader_charges": {"M": 3.04, "X": -1.53, "Y": -0.74, "H": 0.66}, "gap_at_Γ_eV": {"r²SCAN+rVV10": 5.82, "PBE0-D3(BJ)": 7.47}}, "products": {"distances_Å": {"M–X": 3.37, "M–Y": 2.08, "Y–H": 2.31, "X–H": 0.96}, "Bader_charges": {"M": 3.08, "X": -1.46, "Y": -0.77, "H": 0.63}, "Y's_neighbours_Å": "Si 2.08", "gap_at_Γ_eV": {"r²SCAN+rVV10": 6.17, "PBE0-D3(BJ)": 7.95}}, "atoms_about_M_at_the_top_Å": "Si(M) 0.00 0.00 0.00; O -1.27 1.02 -0.08; O -0.53 -1.47 0.59; C 0.49 -0.61 -1.69; O(X) 0.51 0.39 1.86; Cl(Y) 1.76 1.56 -0.15; H(H) 1.18 1.11 1.75; H -0.29 -1.29 -2.05; H 0.62 0.22 -2.39; H 1.43 -1.17 -1.65; H 2.60 -0.90 0.80; Si -0.22 0.13 3.38; O -1.24 -1.08 3.07; H 0.23 3.74 -0.99; O -0.99 1.48 3.79; H 4.16 0.84 1.14; C 1.10 -0.26 4.59; H 4.15 2.50 -1.30", "rates": {"25 °C": {"log10_prefactor_per_s": 11.1, "log10_rate_once_there_per_s": -5.4, "log10_rate_at_1_bar_per_s": -9.2, "its_range_over_the_methods": [-13.4, -9.2], "free_energy_of_reaction_eV": 0.53}, "400 °C": {"log10_prefactor_per_s": 11.7, "log10_rate_once_there_per_s": 4.4, "log10_rate_at_1_bar_per_s": -1.3, "its_range_over_the_methods": [-3.1, -1.3], "free_energy_of_reaction_eV": 1.07}, "900 °C": {"log10_prefactor_per_s": 11.8, "log10_rate_once_there_per_s": 7.7, "log10_rate_at_1_bar_per_s": 1.5, "its_range_over_the_methods": [0.5, 1.5], "free_energy_of_reaction_eV": 1.76}}}}], "run_times": ["r²SCAN+rVV10 relaxation of the film alone, in VASP, 3 runs (144 atoms): 359 to 637 s each on 16 vCPUs (AMD EPYC, Intel Xeon).", "a search for the reaction's paths with the learned potential PET-MAD and D3(BJ), 3 runs (146 atoms): 8,351 to 10,065 s each on 8 vCPUs (AMD EPYC).", "r²SCAN+rVV10 search for the saddle and its two sides, in VASP, with the learned potential PET-MAD choosing the steps, 7 runs (146 atoms): 2,254 to 9,484 s each on 16 vCPUs (AMD EPYC, Intel Xeon).", "r²SCAN+rVV10 relaxation of the products, in VASP, with the learned potential PET-MAD choosing the steps, 7 runs (146 atoms): 347 to 1,095 s each on 16 vCPUs (AMD EPYC, Intel Xeon).", "single points in r²SCAN+rVV10, then rev-vdW-DF2, then r²SCAN, then PBE0-D3(BJ), in VASP, 22 runs (2 to 146 atoms): 176 to 2,532 s each on 16 vCPUs (AMD EPYC, Intel Xeon).", "r²SCAN+rVV10 vibrations of the reacting atoms, by finite differences, in VASP, 24 runs (144 to 146 atoms): 597 to 2,260 s each on 16 vCPUs (AMD EPYC, Intel Xeon).", "r²SCAN+rVV10 single points with no spin, opposed spins and as a triplet, in VASP, 12 runs (146 atoms): 512 to 1,375 s each on 16 vCPUs (AMD EPYC, Intel Xeon).", "r²SCAN+rVV10 relaxation of the film once the gas is taken out, in VASP, with the learned potential PET-MAD choosing the steps, 6 runs (144 atoms): 326 to 745 s each on 16 vCPUs (AMD EPYC, Intel Xeon).", "r²SCAN+rVV10 relaxation and vibrations of the free gas, in VASP (2 atoms): 303 s on 16 vCPUs (Intel Xeon)."]}